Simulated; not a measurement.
{"formula": "PdAg6Au2", "space_group": "C2/m", "property": "Bader charges", "method": {"name": "r²SCAN, with Bader's analysis of the density", "program": "our DFT code", "known_error": "In our tests on over 100 crystals, our DFT code's and VASP's mean charges of an element differed by 0.01 e in the median, and by about 0.3 e at most, in perchlorates, where our DFT code's match a calculation with all the electrons."}, "notes": ["Sites are numbered by element in the order of the structure's list, and are given only where an element's atoms differ by 0.05 e or more.", "A Bader charge is not an oxidation state: in a salt it's usually smaller, and in an alloy it also counts how the atoms share the space.", "Our own script averages the atoms' charges, and gives any maximum of the density on a bond between two like atoms of a non-metal or metalloid to those atoms.", "Electrons between the atoms, as in an electride, count as an atom's unless the density has a maximum there.", "The values leave out spin–orbit coupling."], "values": {"mean_charges_e": {"Pd": -0.23, "Ag": 0.12, "Au": -0.24}, "charges_of_unlike_sites_e": {"Ag1": 0.15, "Ag2": 0.08, "Ag3": 0.12}, "mean_basin_volumes_Å3": {"Pd": 17.6, "Ag": 16.4, "Au": 19.1}}, "structure": {"cell": {"a": 7.708, "b": 4.753, "c": 8.477, "beta": 95.8}, "sites": [["Pd", "2a", 0, 0, 0], ["Ag", "4i", 0.0008, 0, 0.3302], ["Ag", "4i", 0.3329, 0, 0.8918], ["Ag", "4i", 0.3335, 0, 0.2189], ["Au", "4i", 0.3331, 0, 0.5571]], "relaxed_in": "r²SCAN", "starting_structure": "a calculated one from the Alexandria database"}, "ground_state": {"method": "r²SCAN", "program": "our DFT code", "energy_above_hull_meV_per_atom": 45, "magnetic_order": "none"}, "run_times": {"this_property": ["Our DFT code, r²SCAN single point with Bader charges (9 atoms, 540 k-points): 8 s on 16 vCPUs (AMD EPYC)."]}}